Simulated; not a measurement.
{"formula": "Mg3Cr2Al18", "space_group": "Fd-3m", "property": "vacancy", "of": {"defect": "Cr vacancy", "charge": 0}, "method": {"name": "r²SCAN supercell, relaxed in a fixed cell", "program": "dft", "known_error": "In 25 pure metals the vacancy's energy was 0.3 eV from the measured one on average and up to 1.1 eV off; no alloy or metallic compound was checked, and of magnetic compounds only two oxides, whose O vacancies were 0.3 and 0.9 eV too high."}, "notes": ["It is in a ferromagnetic supercell of 92 atoms that repeats every 10.2 Å.", "In the compound the chemical potential of Cr is at most its element's, and wherever it is lower, the vacancy costs less by as much.", "The remaining notes are on the crystal's structure and ground state.", "r²SCAN can give a metal moments that are too large, or that the real one lacks, and can choose the wrong order."], "values": {"formation_energy_with_its_atom_put_in_its_element_eV": 1.64, "the_same_with_no_atom_moved_eV": 1.77, "element_as": "antiferromagnetic bcc Cr (space group Im-3m)", "change_of_net_moment_muB": -2.0}, "structure": {"origin_choice": 2, "cell": {"a": 14.408}, "sites": [["Mg", "8a", 0.125, 0.125, 0.125], ["Mg", "16c", 0, 0, 0], ["Cr", "16d", 0.5, 0.5, 0.5], ["Al", "48f", 0.4879, 0.125, 0.125], ["Al", "96g", 0.058, 0.058, 0.3263]], "relaxed_in": "r²SCAN", "starting_structure": "a calculated one from the Materials Project"}, "ground_state": {"method": "r²SCAN", "program": "dft", "energy_above_hull_meV_per_atom": 0, "magnetic_order": "ferromagnetic"}, "notes_on_the_results": {"notes": ["Relaxing moves the nearest atoms: 12 Al by between 0.08 Å inwards and 0.04 Å outwards.", "A learned potential (PET-OMat) gave DFT its first guess, and found no other low minimum by pushing the atoms around this vacancy."]}, "run_times": {"this_property": ["The learned potential PET-OMat, relaxations of a supercell with a vacancy (91 atoms, 1 defect position): 27 s on 16 vCPUs (AMD EPYC).", "r²SCAN relaxation in a fixed cell, 2 runs (18 k-points, spin-polarised, 4 steps): 55 s (92 atoms) and 59 s (91 atoms) on 16 vCPUs (AMD EPYC).", "r²SCAN single point, 4 runs (spin-polarised): from 17 s (46 atoms, 36 k-points) to 2.6 min (91 atoms, 96 k-points) on 16 vCPUs (AMD EPYC), summing to 4.1 min.", "Together these used 1.7 vCPU-hours.", "Its runs, timed or not, include those on the perfect crystal, but not any shared ones behind its element's energy."]}}